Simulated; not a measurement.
{"formula": "Ag3UCl2F6", "space_group": "C2/m", "property": "Bader charges", "method": {"name": "r²SCAN+U (U = 1 eV on uranium), with Bader's analysis of the density", "program": "our DFT code", "known_error": "In our tests on over 100 crystals, our DFT code's and VASP's mean charges of an element differed by 0.01 e in the median, and by about 0.3 e at most, in perchlorates, where our DFT code's match a calculation with all the electrons."}, "notes": ["Sites are numbered by element in the order of the structure's list, and are given only where an element's atoms differ by 0.05 e or more.", "A Bader charge is not an oxidation state: in a salt it's usually smaller, and in an alloy it also counts how the atoms share the space.", "Our own script averages the atoms' charges, and gives any maximum of the density on a bond between two like atoms of a non-metal or metalloid to those atoms.", "The values leave out spin–orbit coupling.", "The remaining notes are on the crystal's structure and ground state.", "The ground state's moments on uranium are the spins alone, without the orbital moments that spin–orbit coupling brings. The real moments on uranium, and their order, may be quite different, or they may vanish.", "In our tests on UO₂, CeO₂ and CeF₃, the gap in r²SCAN+U was about 1 to 3 eV too narrow (against the measured gaps in Chen and Kaltsoyannis, J. Phys. Chem. C 126, 11426, 2022; Lukens et al., Chemical Science, 2023; and Itoh et al., Journal of Luminescence, 2009).", "With spin–orbit coupling a gap in r²SCAN+U is usually too narrow, so it needn't be nearer the real one than the gap without.", "r²SCAN+U can choose the wrong magnetic order, or give one to a crystal that really has none."], "caution": "The crystal's structure or ground state is in some doubt; see the notes after the results.", "structure": {"cell": {"a": 13.746, "b": 7.246, "c": 4.757, "beta": 93.03}, "sites": [["Ag", "2a", 0, 0, 0], ["Ag", "4f", 0.25, 0.25, 0.5], ["U", "2d", 0, 0.5, 0.5], ["Cl", "4i", 0.1751, 0, 0.2152], ["F", "4i", 0.3769, 0, 0.7358], ["F", "8j", 0.0639, 0.2916, 0.7489]], "relaxed_in": "r²SCAN+U (U = 1 eV on uranium)", "starting_structure": "a calculated one from the Alexandria database"}, "values": {"mean_charges_e": {"Ag": 0.69, "U": 3.14, "Cl": -0.55, "F": -0.68}, "charges_of_unlike_sites_e": {"Ag1": 0.74, "Ag2": 0.66}, "mean_basin_volumes_Å3": {"Ag": 22.6, "U": 15.5, "Cl": 29.9, "F": 15.6}}, "ground_state": {"method": "r²SCAN+U", "program": "our DFT code", "energy_above_hull_meV_per_atom": 38, "magnetic_order": "ferromagnetic", "kind_of_order_is_decided_in_this_method": false}, "notes_on_the_results": {"notes": ["The remaining notes are on the crystal's structure and ground state.", "The magnetic order is undecided, since the lowest states are too close to rank with confidence."]}, "run_times": {"this_property": ["Our DFT code, r²SCAN+U single point with Bader charges (12 atoms, 192 k-points, spin-polarised): 49 s on 16 vCPUs (Intel Xeon)."]}}